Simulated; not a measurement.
{"formula": "Ti3NiPt2Ga2Al", "space_group": "Amm2", "property": "Bader charges", "method": {"name": "r²SCAN, with Bader's analysis of the density", "program": "our DFT code", "known_error": "In our tests on over 100 crystals, our DFT code's and VASP's mean charges of an element differed by 0.01 e in the median, and by about 0.3 e at most, in perchlorates, where our DFT code's match a calculation with all the electrons."}, "notes": ["A Bader charge is not an oxidation state: in a salt it's usually smaller, and in an alloy it also counts how the atoms share the space.", "Our own script averages the atoms' charges, and gives any maximum of the density on a bond between two like atoms of a non-metal or metalloid to those atoms.", "Electrons between the atoms, as in an electride, count as an atom's unless the density has a maximum there.", "The values leave out spin–orbit coupling.", "The remaining notes are on the crystal's structure and ground state.", "r²SCAN can give a metal moments that are too large, or that the real one lacks, and can choose the wrong order."], "caution": "The crystal's structure or ground state is in some doubt; see the notes after the results.", "values": {"mean_charges_e": {"Ti": 1.45, "Ni": -1.58, "Pt": -2.09, "Ga": -0.07, "Al": 1.57}, "mean_basin_volumes_Å3": {"Ti": 10.1, "Ni": 17.6, "Pt": 24.1, "Ga": 15.0, "Al": 8.0}}, "structure": {"cell": {"a": 3.04, "b": 12.381, "c": 7.128}, "sites": [["Ti", "2a", 0, 0, 0], ["Ti", "4d", 0, 0.191, 0.4405], ["Ni", "2a", 0, 0, 0.6273], ["Pt", "4e", 0.5, 0.1641, 0.1295], ["Ga", "4e", 0.5, 0.1354, 0.7597], ["Al", "2b", 0.5, 0, 0.3604]], "relaxed_in": "r²SCAN", "starting_structure": "a calculated one from the Open Quantum Materials Database"}, "ground_state": {"method": "r²SCAN", "program": "our DFT code", "energy_above_hull_meV_per_atom": 0, "magnetic_order": "antiferromagnetic", "kind_of_order_is_decided_in_this_method": false}, "notes_on_the_results": {"notes": ["The remaining notes are on the crystal's structure and ground state.", "The magnetic order is undecided, since the lowest states are too close to rank with confidence."]}, "run_times": {"this_property": ["Our DFT code, r²SCAN single point with Bader charges (18 atoms, 330 k-points, spin-polarised): 70 s on 16 vCPUs (AMD EPYC)."]}}